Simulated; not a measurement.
{"material": "amorphous As₂₀Se₈₀", "family": "infrared chalcogenide glasses", "design": {"base": "Se", "second": "As", "second_percent": 20, "third": null, "third_percent": 0, "fourth": null, "fourth_percent": 0}, "nominal_atomic_percent": {"As": 20.0, "Se": 80.0}, "method": "One cell of this glass, which learned potentials quenched from the melt and DFT then relaxed. One cell's values scatter about the glass's. The melts were cooled under a load, which was chosen to bring six trial glasses near their measured densities. So fast a quench leaves more disorder than a real glass has, and the composition may really crystallise or unmix. VASP then calculated the cells in r²SCAN+rVV10 at one k-point, without spin. A cell counts as relaxed if no force is over 0.15 eV/Å. A learned potential proposes how the ions follow a strain or a field, and directions in which it slides are pinned. That can leave one cell's modulus a fifth too high. The moduli are Voigt's averages, an upper bound. Neighbours are counted within 0.4 Å of the sum of their covalent radii but not across four-membered rings, and their means are over the atoms. The mean bond length averages each kind of bond's median. The formation energy is from the elements' crystals and molecules, whose runs had their own cutoff and k-meshes, with no correction. The electrons' responses are plain r²SCAN's. The spectrum is of independent electrons on a finer mesh, with the empty bands raised by HSE06's shift. Tauc's line is fitted where α is 100,000 to 400,000 per cm. The index is at 1550 nm, from that spectrum alone. The index leaves out the defects' absorption, below the Tauc gap or under 0.25 eV in r²SCAN. A nearly gapless cell's index can be a fifth from the others'.", "check_against_measurements": {"summary": "Against measurements on chalcogenide films and glasses, this method's mean error, and its root-mean-square error in a change, were: density 3% low and 4% (32 cases, and 1 with no value); Young's modulus 14% low and 20% (32 cases); index 7% high and 11% (18 cases); dielectric constant κ 4% high and 24% (8 cases, and 2 with no value); Tauc gap 22% low and 29% (27 cases). Over amorphous materials of all sorts, they were 1% high and 2% for 50 bond lengths, and 1% high and 13% for 53 coordination numbers. Between like materials the Tauc gap did no better than predicting no change. There were too few cases to judge dielectric constant κ. No formation energy or thermal conductivity was compared.", "properties": {"density": {"bar": "met", "least_change_taken_as_resolved": "10%"}, "Young's modulus": {"bar": "missed, with an error in a change of 20%, against a bar of 13% and 44% for predicting no change", "least_change_taken_as_resolved": "22%"}, "refractive index": {"bar": "missed, with an error in a change of 11%, against a bar of 3.5% and 22% for predicting no change", "least_change_taken_as_resolved": "13%"}, "mean bond length": {"bar": "missed, with an error in a change of 2.7% among films, against a bar of 2% and 22% for predicting no change", "least_change_taken_as_resolved": "4%"}, "mean coordination number": {"bar": "missed, with an error in a change of 13% (15% among films), against a bar of 10% and 69% for predicting no change", "least_change_taken_as_resolved": "17%"}}, "failed": {"Tauc gap, between like materials": "an error in a change of 29%, against a bar of 9% and 24% for predicting no change"}}, "atoms_in_the_cell": {"As": 20, "Se": 80}, "density_g_per_cm3": 4.344, "youngs_modulus_gpa": 13.671, "mean_coordination": 2.2, "mean_bond_length_angstrom": 2.398, "formation_energy_ev_per_atom": 0.031, "static_dielectric_constant": 9.39, "refractive_index": 2.733, "tauc_gap_ev": 1.503, "bulk_modulus_gpa": 12.226, "shear_modulus_gpa": 5.204, "electronic_dielectric_constant": 7.367, "hse06_gap_between_levels_at_gamma_ev": 1.799, "failures": [], "structure_from_the_learned_potential": {"cubic_cell_side_angstrom": 14.398, "positions_angstrom": {"As": [[13.944, 0.352, 0.297], [12.582, 4.354, 4.201], [7.342, 12.137, 1.489], [8.363, 9.803, 6.563], [9.26, 5.101, 0.141], [6.288, 4.852, 9.606], [10.991, 12.633, 0.684], [0.642, 2.772, 7.485], [2.634, 14.253, 5.79], [0.061, 11.537, 0.453], [6.273, 1.235, 1.453], [6.662, 9.286, 3.656], [11.024, 12.609, 10.299], [6.425, 3.704, 4.011], [11.626, 3.252, 8.552], [12.918, 9.987, 8.859], [14.034, 8.278, 12.02], [4.045, 5.439, 1.851], [10.895, 7.321, 2.501], [10.046, 6.878, 10.712]], "Se": [[1.756, 11.386, 13.169], [9.04, 9.427, 4.293], [9.795, 13.991, 13.414], [4.724, 0.553, 4.91], [0.858, 10.239, 11.298], [8.572, 6.732, 7.699], [2.152, 6.678, 2.672], [1.791, 10.938, 5.925], [3.105, 13.237, 2.077], [5.638, 1.511, 8.211], [4.265, 2.893, 4.613], [6.901, 4.516, 14.278], [5.887, 13.59, 0.221], [8.459, 12.281, 6.678], [10.56, 3.122, 4.681], [13.41, 14.083, 8.232], [1.134, 2.495, 11.01], [3.798, 9.097, 0.844], [5.473, 5.885, 3.77], [5.569, 11.289, 10.574], [1.322, 5.132, 13.648], [6.858, 2.217, 13.736], [4.282, 5.991, 10.395], [1.718, 9.282, 7.521], [8.634, 12.571, 10.203], [3.324, 8.681, 3.094], [11.765, 1.507, 5.927], [2.549, 13.574, 9.914], [9.48, 4.538, 10.957], [12.724, 1.386, 9.687], [8.617, 7.124, 13.312], [7.971, 7.745, 9.771], [12.351, 4.028, 1.785], [8.189, 0.659, 4.463], [13.664, 7.789, 9.644], [2.506, 4.183, 7.804], [10.559, 1.761, 13.831], [14.177, 9.174, 0.968], [10.166, 8.803, 13.992], [0.947, 1.936, 1.507], [13.399, 4.526, 7.564], [4.948, 9.351, 11.759], [12.581, 11.859, 13.415], [6.831, 10.285, 14.392], [1.731, 7.177, 12.474], [5.745, 5.286, 7.29], [2.911, 0.948, 0.804], [0.989, 2.57, 5.089], [9.379, 12.99, 4.646], [11.313, 12.993, 7.925], [10.882, 6.752, 8.329], [4.29, 8.206, 9.734], [1.23, 0.188, 11.553], [12.225, 14.294, 1.906], [4.98, 7.082, 0.33], [13.625, 1.035, 4.593], [11.667, 9.215, 6.915], [12.784, 1.821, 13.147], [1.508, 13.395, 3.71], [11.897, 6.604, 4.539], [0.174, 9.504, 3.226], [6.047, 9.265, 5.978], [12.466, 6.221, 0.982], [8.421, 0.508, 10.422], [9.006, 5.816, 2.408], [5.94, 11.586, 3.353], [5.15, 2.744, 10.13], [2.013, 5.675, 5.963], [11.795, 4.133, 10.835], [11.142, 10.198, 10.46], [8.581, 1.042, 2.198], [4.508, 13.217, 11.273], [7.995, 1.469, 8.343], [3.764, 12.209, 6.416], [12.236, 11.214, 5.589], [12.327, 10.323, 3.469], [8.797, 10.502, 13.106], [7.526, 4.214, 6.118], [3.16, 7.579, 6.56], [2.639, 3.588, 12.49]]}}, "structure_relaxed_by_dft": {"cubic_cell_side_angstrom": 14.403, "positions_angstrom": {"As": [[13.987, 0.423, 0.414], [12.563, 4.476, 4.183], [7.298, 12.255, 1.555], [8.273, 9.761, 6.433], [9.184, 5.258, 14.351], [6.409, 4.903, 9.605], [11.02, 12.702, 0.733], [0.674, 2.687, 7.546], [2.556, 14.184, 5.848], [0.067, 11.505, 0.539], [6.336, 1.37, 1.388], [6.572, 9.325, 3.549], [11.021, 12.6, 10.367], [6.367, 3.594, 4.047], [11.679, 3.211, 8.588], [12.916, 10.022, 8.834], [14.091, 8.298, 12.006], [3.984, 5.293, 1.853], [10.854, 7.407, 2.37], [10.032, 6.866, 10.589]], "Se": [[1.793, 11.35, 13.269], [8.939, 9.531, 4.144], [9.851, 14.071, 13.451], [4.652, 0.518, 5.04], [0.942, 10.271, 11.352], [8.667, 6.709, 7.551], [2.096, 6.504, 2.71], [1.904, 10.823, 5.733], [3.179, 13.351, 2.107], [5.706, 1.524, 8.331], [4.209, 2.86, 4.767], [6.856, 4.569, 13.945], [5.866, 13.696, 0.216], [8.35, 12.247, 6.666], [10.684, 3.011, 4.592], [13.391, 14.068, 8.312], [1.312, 2.42, 11.079], [3.553, 8.892, 0.765], [5.491, 5.799, 3.682], [5.666, 11.205, 10.517], [1.317, 5.079, 13.671], [6.968, 2.248, 13.633], [4.336, 5.934, 10.387], [1.59, 9.264, 7.42], [8.611, 12.67, 10.344], [3.208, 8.579, 3.042], [11.829, 1.48, 5.991], [2.551, 13.487, 9.927], [9.502, 4.501, 10.939], [12.782, 1.386, 9.782], [8.541, 7.271, 13.079], [7.984, 7.748, 9.61], [12.116, 4.063, 1.819], [8.141, 0.72, 4.487], [13.741, 7.843, 9.625], [2.539, 4.085, 7.926], [10.641, 1.816, 13.925], [14.145, 9.127, 0.993], [10.124, 8.859, 13.858], [0.969, 2.016, 1.647], [13.468, 4.475, 7.593], [4.987, 9.325, 11.771], [12.637, 11.978, 13.472], [6.856, 10.36, 0.112], [1.726, 7.062, 12.388], [5.779, 5.231, 7.306], [2.882, 1.054, 0.796], [1.028, 2.48, 5.133], [9.458, 13.149, 4.831], [11.272, 13.022, 8.014], [10.944, 6.701, 8.23], [4.21, 8.168, 9.8], [1.367, 0.12, 11.65], [12.216, 14.372, 1.977], [4.934, 7.013, 0.376], [13.688, 0.891, 4.701], [11.663, 9.294, 6.9], [12.844, 1.862, 13.193], [1.512, 13.336, 3.674], [11.644, 6.673, 4.51], [0.017, 9.438, 3.277], [5.959, 9.149, 5.87], [12.456, 6.199, 0.948], [8.567, 0.624, 10.441], [8.826, 6.083, 2.163], [5.846, 11.644, 3.376], [5.313, 2.763, 10.255], [2.129, 5.576, 6.066], [11.819, 4.177, 10.835], [11.191, 10.17, 10.502], [8.596, 1.082, 2.211], [4.615, 13.146, 11.153], [8.082, 1.463, 8.325], [3.783, 12.147, 6.421], [12.239, 11.324, 5.606], [12.23, 10.402, 3.489], [8.75, 10.637, 13.136], [7.548, 4.179, 6.094], [3.142, 7.553, 6.694], [2.74, 3.577, 12.6]]}}, "run_times": ["melt and quench on a learned NEP in LAMMPS, and an anneal on PET-MAD-S 1.6, 6 runs (100 atoms): 1,060 to 1,112 s each on 4 vCPUs (AMD EPYC).", "r²SCAN+rVV10 relaxation in VASP, 6 runs (100 atoms): 702 to 1,807 s each on 16 vCPUs (AMD EPYC).", "r²SCAN response to a field in VASP, 4 runs (100 atoms): 1,516 to 2,771 s each on 16 vCPUs (AMD EPYC).", "r²SCAN+rVV10 force constants in VASP, 4 runs (100 atoms): 641 to 797 s each on 16 vCPUs (AMD EPYC, Intel Xeon).", "r²SCAN+rVV10 elastic constants in VASP, 6 runs (100 atoms): 670 to 1,295 s each on 16 vCPUs (AMD EPYC, Intel Xeon).", "HSE06 levels in VASP, 4 runs (100 atoms): 217 to 262 s each on 16 vCPUs (AMD EPYC).", "r²SCAN optical spectrum in VASP, 4 runs (100 atoms): 428 to 888 s each on 16 vCPUs (AMD EPYC)."]}